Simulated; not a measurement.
{"formula": "C11H16O2S5", "space_group": "P2_1", "property": "effective masses", "method": {"name": "r²SCAN+rVV10 without spin–orbit coupling or phonons, as the bare bands' conductivity masses, averaged over each edge's carriers at 300 K", "program": "The DFT code and BoltzTraP2 26.3.1"}, "notes": ["A carrier's mass is the harmonic mean over directions.", "The distance to the next band is the least at one k-point, among the states within 0.1 eV of the edge.", "A density-of-states mass gives the effective density of states at 300 K, and can lie under the conductivity mass where a band isn't parabolic.", "Values are capped at 50 mₑ. A heavier mass is only rough, and the interpolation's noise can make it far too light.", "Coordinates of k are in the reciprocal axes of the conventional cell.", "The remaining notes are on the crystal's structure and ground state.", "In a crystal of molecules, the gap in r²SCAN+rVV10 was typically 35 to 45% narrower than by G₀W₀ in our tests."], "caution": "Some of these results are doubtful; see the notes after them.", "structure": {"cell": {"a": 8.878, "b": 8.186, "c": 10.011, "beta": 96.89}, "sites": [["C", "2a", 0.0707, 0, 0.3465], ["C", "2a", 0.0897, 0.1257, 0.854], ["C", "2a", 0.1331, 0.7349, 0.071], ["C", "2a", 0.1864, 0.6921, 0.6098], ["C", "2a", 0.1893, 0.2808, 0.1781], ["C", "2a", 0.192, 0.1191, 0.3938], ["C", "2a", 0.2106, 0.2504, 0.9035], ["C", "2a", 0.2453, 0.2397, 0.3198], ["C", "2a", 0.2512, 0.6998, 0.9791], ["C", "2a", 0.2782, 0.6913, 0.7471], ["C", "2a", 0.4141, 0.2523, 0.5527], ["H", "2a", 0.0376, 0.1597, 0.7525], ["H", "2a", 0.0322, 0.0179, 0.2401], ["H", "2a", 0.0764, 0.2304, 0.1515], ["H", "2a", 0.079, 0.853, 0.0443], ["H", "2a", 0.1018, 0.7902, 0.6038], ["H", "2a", 0.115, 0.8757, 0.3598], ["H", "2a", 0.141, 0.005, 0.8473], ["H", "2a", 0.1633, 0.373, 0.9108], ["H", "2a", 0.1884, 0.7421, 0.175], ["H", "2a", 0.1826, 0.4128, 0.1636], ["H", "2a", 0.262, 0.7145, 0.533], ["H", "2a", 0.2946, 0.2574, 0.832], ["H", "2a", 0.3115, 0.5849, 1.0062], ["H", "2a", 0.3352, 0.7989, 0.9885], ["H", "2a", 0.3541, 0.5848, 0.759], ["H", "2a", 0.3493, 0.8017, 0.7587], ["O", "2a", 0.0244, 0.6066, 0.059], ["O", "2a", 0.1765, 0.6911, 0.8457], ["S", "2a", 0.0923, 0.5017, 0.5585], ["S", "2a", 0.2819, 0.099, 0.5566], ["S", "2a", 0.3171, 0.1977, 0.0641], ["S", "2a", 0.3954, 0.3526, 0.3997], ["S", "2a", 0.459, 0.7992, 0.318]], "relaxed_in": "r²SCAN+rVV10", "starting_structure": "a measured one from the Crystallography Open Database"}, "values": {"electron_mass_mₑ": 21, "electron_masses_by_direction_mₑ": {"along b": 8.8, "along a": 40, "normal to the ab plane": "over 50"}, "electron_density_of_states_mass_mₑ": 11, "effective_density_of_conduction_states_at_300_K_per_cm3": 9.3e+20, "conduction_bottom_at": "zone-boundary point k = (0.5, 0, 0)", "distance_to_the_next_conduction_band_eV": 0.0, "hole_mass_mₑ": 9.0, "hole_masses_by_direction_mₑ": {"at 10° from the normal to the ab plane": 6.5, "along b": 7.3, "at 10° from a": 23}, "hole_density_of_states_mass_mₑ": 8.5, "effective_density_of_valence_states_at_300_K_per_cm3": 6.2e+20, "valence_top_at": "near k = (0.4, 0, 0.4)", "distance_to_the_next_valence_band_eV": 0.0}, "ground_state": {"method": "r²SCAN+rVV10", "program": "dft", "energy_above_hull_meV_per_atom": 176, "magnetic_order": "none"}, "notes_on_the_results": {"notes": ["The conduction band comes within 0.02 eV of its bottom at a point near k = (0.4, 0, 0.4) too.", "Electrons, whose edge lies at the zone-boundary point k = (0.5, 0, 0): 8.81 mₑ along b, 39.5 along a and 660 normal to the ab plane, with a harmonic mean of 21.4. Their band comes within 0.02 eV of that edge at a point near k = (0.4, 0, 0.4), where the gap counts as direct. Their density-of-states mass, with all bands and valleys, is 11.1 mₑ. At the edge's own wavevector, the next band lies 0.17 eV higher. Among the states within 0.1 eV of the edge, that vertical distance falls to zero.", "HSE06 puts the conduction bottom at zone-boundary point k = (0.5, 0, −0.5), so the electrons' masses may differ from these.", "HSE06 puts the valence top at zone-boundary point k = (0.5, 0, −0.5), so the holes' masses may differ from these.", "The remaining notes are on the crystal's structure and ground state.", "Its volume ends 6% smaller than in the measured structure from which it began. The calculation leaves out thermal and zero-point expansion."], "on_the_method": {"known_error": "We have no test on crystals of molecules or on bands as narrow as its electrons' and holes', whose masses depend strongly on the functional, and whose real carriers often hop as small polarons."}}, "run_times": {"this_property": ["r²SCAN+rVV10 single point with band energies, 6 runs (68 atoms, 18 k-points): from 13 s (bands at 2 k-points) to 3.2 min (bands at 320 k-points) on 16 vCPUs, summing to 8.7 min.", "BoltzTraP2, band interpolation and Boltzmann transport (68 atoms, 8 bands, 266 irreducible k-points): 3 s on 4 vCPUs (AMD EPYC).", "Together these used 2.3 vCPU-hours."]}}